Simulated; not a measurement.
{"molecule": "RuFCl3", "what": "How trichlorofluororuthenium ionises, takes up an electron and breaks into ions, in the gas", "formula": "Cl3FRu", "about": "Each species is calculated as one molecule in vacuum, in its lowest form found. Molecules are chosen to fill series, and some have never been made.", "series": ["The ions of MFCl3, in the gas", "The ions of RuCl3X, in the gas", "The ions of RuF₄₋ₙClₙ, in the gas", "The ions of RuFClₙ, in the gas", "Ions by the loss of F from MFCl3, in the gas", "Ions by the loss of X from RuCl3X, in the gas", "Ions by the loss of F from RuF₄₋ₙClₙ, in the gas", "Ions by the loss of F from RuFClₙ, in the gas", "Ions by the loss of Cl from MFCl3, in the gas", "Ions by the loss of Cl from RuCl3X, in the gas", "Ions by the loss of Cl from RuF₄₋ₙClₙ, in the gas", "Ions by the loss of Cl from RuFClₙ, in the gas"], "method": {"program": "PySCF 2.15.1, with density fitting. Our own code converges most of its orbitals, by direct minimisation, moves the atoms, and does some of its sums in a faster order.", "structures": "Relaxed in ωB97X-D3(BJ) and def2-TZVP (def2-SVP on C and H past 12 atoms), with core potentials beyond Kr, and with diffuse s and p functions for an anion. Differences of its forces gave the harmonic vibrations. Hirshfeld's charges and spins rest on spherical, spin-restricted Hartree–Fock atoms in their ground configurations, with fractional fillings.", "search": "A neutral's shapes, conformers and spins were searched with the learned potential OrbMol-v2, and then with DFT. Each ion was relaxed in its likely spins, first in def2-SVP, from the neutral's structure, from forms that the potential proposed and, with up to 8 atoms, from stretched and bent ones. It's the lowest form that any start reached, even if its bonds changed. Other isomers weren't searched for, and may lie lower.", "energies": "Differences of single points on those structures, with all electrons and scalar relativity (X2C), in x2c-TZVPPall with diffuse s, p and d functions (on H, x2c-TZVPall with a diffuse s). Each electronic state is the lowest found in ωB97X-D3(BJ), and the other methods start from it. Open shells are unrestricted, and so is a singlet where that was found to lower it. The main method is ωB97M-V, whose VV10 term is added after convergence, and B2GP-PLYP is a double hybrid. Each species has the spin that is lowest in ωB97M-V, unless all three other functionals put another lower. PBE0, and r²SCAN more so, tend to spread a hole or an extra electron too widely, which makes such ions too stable. An anion counts only if it holds its electron, in ωB97M-V and at its own structure, since the energy of one that doesn't depends on the basis.", "CCSD(T)": "On BHandHLYP's determinant of the same state, in x2c-QZVPPall with diffuse s to f functions (on H, x2c-TZVPPall with diffuse s and p). The empty orbitals are cut to the natural ones with fillings over about 10⁻⁴, and MP2 adds the rest. The valence is correlated, with the outer core of groups 1 to 12 and the filled d shell of groups 13 and 14. It isn't extrapolated to a complete basis.", "shared_terms": "Every method's value includes the same spin–orbit shift, from two-component X2C with Boettger's screening, in a split-valence basis, with 30% exact and 70% non-collinear Slater exchange, whose spin part is scaled where a transition metal's spin would otherwise change. In tests that scaling itself lowered a state by up to 0.14 eV (2% of an ionisation energy), and which states had it isn't recorded. The shift can also miss much of a degenerate level's lowering, which matters most in small radicals of heavy metals. Adiabatic values and thresholds are for 0 K, with the same unscaled zero-point energies. Vertical ones have none. An affinity is positive where the anion lies below the neutral.", "neutrals_whose_search_was_refined_in_PBE0-D3(BJ)_in_dft": ["RuCl3"]}, "checks_against_measurements": ["On 24 measured vertical ionisation energies of transition metals' compounds (d⁰ and d¹⁰ halides and oxides, metallocenes and two carbonyls), ωB97M-V is off by a mean of 0.22 eV (2.3%), which passes the limit of 5% that was set beforehand, as do its trends. It had no case like this one, so this counts as unchecked.", "On 23 measured adiabatic ionisation energies of transition metals' compounds (small oxides, carbonyls, Cp compounds and three monofluorides), ωB97M-V is off by a mean of 0.22 eV (2.9%), which passes the limit of 5% that was set beforehand, as do its trends. It had no case like this one, so this counts as unchecked.", "On 36 measured adiabatic electron affinities of transition metals' compounds (mostly oxides and carbonyls, with only two halides), ωB97M-V is off by a mean of 0.20 eV (9.8%), which passes the limit of 12% that was set beforehand, as do its trends. It had no case like this one, so this counts as unchecked.", "On 14 measured vertical detachment energies (two thirds of them of metal halides' closed-shell anions), ωB97M-V is off by a mean of 0.13 eV (2.7%), but that is too few to judge. It gave no value for 1 more. Its mean signed error is -2.0%, and its largest is 0.22 eV. Its differences between related molecules are 17% off, and 5 of the 5 that are clearly not zero have the right sign. The other methods' mean errors are PBE0-D3(BJ) 11.1% on 14, r²SCAN-D4 15.0% on 14, B2GP-PLYP-D3(BJ) 5.4% on 14, CCSD(T) 1.2% on 14.", "On 16 measured thresholds of dissociative ionisation (of halomethanes, three hydrides and three carbonyls), ωB97M-V is off by a mean of 0.25 eV (2.1%), which passes the limit of 3% that was set beforehand, as do its trends. It had no case like this one, so this counts as unchecked.", "Vertical affinities and the other thresholds have no check of their own."], "check_of_the_search": "120 of these molecules, of up to 25 atoms, were drawn at random and calculated again from other starts, with twice the search. Of 63 main-group ones, 59 kept their ionisation energies and adiabatic affinity within 0.05 eV (about 0.5% of an ionisation energy), and in 1 a value changed by over 0.2 eV or only one search found the ion. Of 57 with a transition metal, 54 kept their ionisation energies and adiabatic affinity within 0.05 eV (about 0.5% of an ionisation energy), and in none a value changed by over 0.2 eV or only one search found the ion.", "check_in_a_second_code": "Psi4 1.11 repeated ωB97M-V's single points for 56 small molecules drawn at random, from its own first guess and with no search for the electronic state. Of 99 adiabatic ionisation energies and affinities, 88 agree within 0.02 eV (about 0.2% of an ionisation energy, or 1% of an affinity), and 9 differ by over 0.1 eV. In 8 of those Psi4's total energies are the higher, as they would be if it stopped in a higher state. The median difference is 0.3 meV. ", "doubts": ["Some of these results are doubtful; see the notes after them."], "ionisation": {"vertical_ionisation_energy": {"eV": {"ωB97M-V": 10.19, "PBE0-D3(BJ)": 9.85, "r²SCAN-D4": 9.45, "B2GP-PLYP-D3(BJ)": 9.64, "CCSD(T)": 9.89}, "agreement": "They agree on its sign, and span 0.74 eV (7% of ωB97M-V's).", "of_which_eV": {"spin–orbit": 0.0}}, "adiabatic_ionisation_energy": {"eV": {"ωB97M-V": 10.09, "PBE0-D3(BJ)": 9.76, "r²SCAN-D4": 9.44, "B2GP-PLYP-D3(BJ)": 9.62, "CCSD(T)": 9.87}, "agreement": "They agree on its sign, and span 0.65 eV (6% of ωB97M-V's).", "of_which_eV": {"zero-point": 0.01, "spin–orbit": 0.01}}, "the_ion's_relaxation_from_the_neutral's_structure_in_ωB97M-V_eV": -0.12, "the_orbital_that_is_emptied_in_ωB97M-V": {"percent_on": {"Ru 4d": 56, "Cl 3p": 38, "F 2p": 5}, "rms_radius_Å": 1.7, "without_that_electron_it_is_a": "doublet"}}, "attachment": {"vertical_electron_affinity": {"eV": {"ωB97M-V": 3.0, "PBE0-D3(BJ)": 2.85, "r²SCAN-D4": 2.6, "B2GP-PLYP-D3(BJ)": 2.71, "CCSD(T)": 2.88}, "agreement": "They agree on its sign, and span 0.40 eV (13% of ωB97M-V's).", "of_which_eV": {"spin–orbit": 0.05}}, "adiabatic_electron_affinity": {"eV": {"ωB97M-V": 4.41, "PBE0-D3(BJ)": 4.31, "r²SCAN-D4": 4.23, "B2GP-PLYP-D3(BJ)": 4.21, "CCSD(T)": 4.46}, "agreement": "They agree on its sign, and span 0.25 eV (6% of ωB97M-V's).", "of_which_eV": {"zero-point": 0.02, "spin–orbit": -0.02}}, "anion's_vertical_detachment_energy": {"eV": {"ωB97M-V": 4.97, "PBE0-D3(BJ)": 4.56, "r²SCAN-D4": 4.28, "B2GP-PLYP-D3(BJ)": 4.65, "CCSD(T)": 4.75}, "agreement": "They agree on its sign, and span 0.69 eV (14% of ωB97M-V's).", "of_which_eV": {"spin–orbit": 0.0}}, "the_ion's_relaxation_from_the_neutral's_structure_in_ωB97M-V_eV": -1.46, "the_extra_electron's_orbital_in_the_relaxed_anion_in_ωB97M-V": {"percent_on": {"Ru 4d": 81, "Ru 5s": 10, "Cl 3p": 5}, "rms_radius_Å": 1.2, "without_that_electron_it_is_a": "quintet"}}, "breaking": {"a_threshold_is": "The least energy that an electron has to bring, for two parts at rest in their lowest forms. An ion can appear later than that, since no barrier or rate of breaking is calculated, and attachment happens only at the molecule's resonances, which aren't calculated either. A negative threshold means that the step gives out energy. To break a bond into neutrals or an ion pair, an electron usually has to excite the molecule first, which can take several eV more than the energy given. Only the breaks that are listed were calculated, and another, such as one within a ligand or the loss of H2 or HX, may need less.", "breaks": [{"parts": [{"species": "RuCl3", "name": "ruthenium trichloride", "spins": {"RuCl3": "quartet", "RuCl3⁺": "triplet", "RuCl3⁻": "quintet"}, "in_ωB97M-V_eV": {"adiabatic ionisation energy": 9.7, "adiabatic electron affinity": 3.87}}, {"species": "F", "name": "fluorine atom", "spins": {"F": "doublet", "F⁺": "triplet", "F⁻": "singlet"}, "in_ωB97M-V_eV": {"adiabatic ionisation energy": 17.43, "adiabatic electron affinity": 3.34}}], "thresholds": [{"bond dissociation energy at 0 K": "RuFCl3 → RuCl3 + F", "eV": {"ωB97M-V": 3.23, "PBE0-D3(BJ)": 3.12, "r²SCAN-D4": 3.37, "B2GP-PLYP-D3(BJ)": 3.29, "CCSD(T)": 3.18}, "agreement": "They agree on its sign, and span 0.25 eV (8% of ωB97M-V's).", "of_which_eV": {"zero-point": -0.07, "spin–orbit": 0.01}}, {"dissociative ionisation": "e⁻ + RuFCl3 → RuCl3⁺ + F + 2 e⁻", "eV": {"ωB97M-V": 12.93, "PBE0-D3(BJ)": 12.61, "r²SCAN-D4": 12.62, "B2GP-PLYP-D3(BJ)": 12.59, "CCSD(T)": 12.69}, "agreement": "They agree on its sign, and span 0.34 eV (3% of ωB97M-V's).", "of_which_eV": {"zero-point": -0.05, "spin–orbit": 0.01}, "dissociation_energy_of_RuFCl3⁺_into_these_in_ωB97M-V_eV": 2.84}, {"dissociative ionisation": "e⁻ + RuFCl3 → RuCl3 + F⁺ + 2 e⁻", "eV": {"ωB97M-V": 20.66, "PBE0-D3(BJ)": 20.55, "r²SCAN-D4": 20.9, "B2GP-PLYP-D3(BJ)": 20.66, "CCSD(T)": 20.51}, "agreement": "They agree on its sign, and span 0.39 eV (2% of ωB97M-V's).", "of_which_eV": {"zero-point": -0.07, "spin–orbit": 0.01}, "dissociation_energy_of_RuFCl3⁺_into_these_in_ωB97M-V_eV": 10.57}, {"dissociative attachment": "e⁻ + RuFCl3 → RuCl3⁻ + F", "eV": {"ωB97M-V": -0.63, "PBE0-D3(BJ)": -0.46, "r²SCAN-D4": -0.01, "B2GP-PLYP-D3(BJ)": -0.37, "CCSD(T)": -0.64}, "agreement": "They leave its sign open, as one is within 0.05 eV of zero, and span 0.63 eV (100% of ωB97M-V's).", "of_which_eV": {"zero-point": -0.09, "spin–orbit": 0.02}, "dissociation_energy_of_RuFCl3⁻_into_these_in_ωB97M-V_eV": 3.77}, {"dissociative attachment": "e⁻ + RuFCl3 → RuCl3 + F⁻", "eV": {"ωB97M-V": -0.1, "PBE0-D3(BJ)": -0.1, "r²SCAN-D4": 0.08, "B2GP-PLYP-D3(BJ)": -0.06, "CCSD(T)": -0.16}, "agreement": "They disagree on its sign, and span 0.24 eV (240% of ωB97M-V's).", "of_which_eV": {"zero-point": -0.07, "spin–orbit": 0.01}, "dissociation_energy_of_RuFCl3⁻_into_these_in_ωB97M-V_eV": 4.3}, {"ion pair": "e⁻ + RuFCl3 → RuCl3⁺ + F⁻ + e⁻", "eV": {"ωB97M-V": 9.6, "PBE0-D3(BJ)": 9.39, "r²SCAN-D4": 9.34, "B2GP-PLYP-D3(BJ)": 9.23, "CCSD(T)": 9.35}, "agreement": "They agree on its sign, and span 0.37 eV (4% of ωB97M-V's).", "of_which_eV": {"zero-point": -0.05, "spin–orbit": 0.01}}]}, {"parts": [{"species": "RuFCl2", "name": "dichlorofluororuthenium", "spins": {"RuFCl2": "quartet", "RuFCl2⁺": "triplet", "RuFCl2⁻": "quintet"}, "in_ωB97M-V_eV": {"adiabatic ionisation energy": 10.02, "adiabatic electron affinity": 3.58}}, {"species": "Cl", "name": "chlorine atom", "spins": {"Cl": "doublet", "Cl⁺": "triplet", "Cl⁻": "singlet"}, "in_ωB97M-V_eV": {"adiabatic ionisation energy": 12.99, "adiabatic electron affinity": 3.59}}], "thresholds": [{"bond dissociation energy at 0 K": "RuFCl3 → RuFCl2 + Cl", "eV": {"ωB97M-V": 2.27, "PBE0-D3(BJ)": 2.3, "r²SCAN-D4": 2.46, "B2GP-PLYP-D3(BJ)": 2.47, "CCSD(T)": 2.25}, "agreement": "They agree on its sign, and span 0.22 eV (10% of ωB97M-V's).", "of_which_eV": {"zero-point": -0.05, "spin–orbit": -0.04}}, {"dissociative ionisation": "e⁻ + RuFCl3 → RuFCl2⁺ + Cl + 2 e⁻", "eV": {"ωB97M-V": 12.29, "PBE0-D3(BJ)": 12.12, "r²SCAN-D4": 12.04, "B2GP-PLYP-D3(BJ)": 12.1, "CCSD(T)": 12.11}, "agreement": "They agree on its sign, and span 0.25 eV (2% of ωB97M-V's).", "of_which_eV": {"zero-point": -0.03, "spin–orbit": -0.04}, "dissociation_energy_of_RuFCl3⁺_into_these_in_ωB97M-V_eV": 2.2}, {"dissociative ionisation": "e⁻ + RuFCl3 → RuFCl2 + Cl⁺ + 2 e⁻", "eV": {"ωB97M-V": 15.26, "PBE0-D3(BJ)": 15.27, "r²SCAN-D4": 15.49, "B2GP-PLYP-D3(BJ)": 15.36, "CCSD(T)": 15.16}, "agreement": "They agree on its sign, and span 0.33 eV (2% of ωB97M-V's).", "of_which_eV": {"zero-point": -0.05, "spin–orbit": -0.01}, "dissociation_energy_of_RuFCl3⁺_into_these_in_ωB97M-V_eV": 5.17}, {"dissociative attachment": "e⁻ + RuFCl3 → RuFCl2⁻ + Cl", "eV": {"ωB97M-V": -1.31, "PBE0-D3(BJ)": -1.04, "r²SCAN-D4": -0.66, "B2GP-PLYP-D3(BJ)": -1.05, "CCSD(T)": -1.34}, "agreement": "They agree on its sign, and span 0.68 eV (52% of ωB97M-V's).", "of_which_eV": {"zero-point": -0.08, "spin–orbit": -0.02}, "dissociation_energy_of_RuFCl3⁻_into_these_in_ωB97M-V_eV": 3.1}, {"dissociative attachment": "e⁻ + RuFCl3 → RuFCl2 + Cl⁻", "eV": {"ωB97M-V": -1.31, "PBE0-D3(BJ)": -1.22, "r²SCAN-D4": -1.11, "B2GP-PLYP-D3(BJ)": -1.04, "CCSD(T)": -1.27}, "agreement": "They agree on its sign, and span 0.27 eV (21% of ωB97M-V's).", "of_which_eV": {"zero-point": -0.05, "spin–orbit": 0.0}, "dissociation_energy_of_RuFCl3⁻_into_these_in_ωB97M-V_eV": 3.09}, {"ion pair": "e⁻ + RuFCl3 → RuFCl2⁺ + Cl⁻ + e⁻", "eV": {"ωB97M-V": 8.7, "PBE0-D3(BJ)": 8.6, "r²SCAN-D4": 8.47, "B2GP-PLYP-D3(BJ)": 8.59, "CCSD(T)": 8.59}, "agreement": "They agree on its sign, and span 0.23 eV (3% of ωB97M-V's).", "of_which_eV": {"zero-point": -0.03, "spin–orbit": 0.0}}]}], "notes": ["In ωB97M-V the lowest dissociative ionisation here is e⁻ + RuFCl3 → RuFCl2⁺ + Cl + 2 e⁻, at 12.29 eV. It's the lowest in the other methods too.", "In ωB97M-V the lowest dissociative attachment here is e⁻ + RuFCl3 → RuFCl2 + Cl⁻, at -1.31 eV. Another is lower in CCSD(T)."]}, "structures": [{"species": "RuFCl3", "spin": "singlet", "spins_relaxed": ["singlet", "triplet", "quintet"], "electronic_energies_of_other_low_spins_over_this_one_eV": {"triplet": {"ωB97M-V": 0.21, "PBE0-D3(BJ)": 0.09, "r²SCAN-D4": 0.04, "B2GP-PLYP-D3(BJ)": 0.18}, "quintet": {"ωB97M-V": 0.23, "PBE0-D3(BJ)": -0.04, "r²SCAN-D4": -0.18, "B2GP-PLYP-D3(BJ)": 0.12}}, "starts_relaxed": {"by the learned potential": 54, "by DFT": 15}, "in_ωB97X-D3(BJ)": {"parts": [{"part": "Ru", "count": 1, "Hirshfeld_charge_e": 0.61}, {"part": "F", "count": 1, "distances_Å": {"Ru–F": 1.809}, "Hirshfeld_charge_e": -0.22}, {"part": "Cl", "count": 3, "distances_Å": {"Ru–Cl": 2.167}, "Hirshfeld_charge_e": -0.13}], "angles_degrees": {"Cl–Ru–Cl": [104], "Cl–Ru–F": [114, 115]}, "zero_point_energy_eV": 0.163, "harmonic_wavenumbers_cm⁻¹": "99 100 110 139 140 438 450 450 703", "atoms_Å": "Ru 0.000 0.000 0.000; F -0.471 0.326 1.716; Cl -1.479 -1.095 -1.144; Cl 0.368 1.777 -1.184; Cl 1.809 -1.170 -0.227"}}, {"species": "RuFCl3⁺", "spin": "doublet", "⟨S²⟩_in_ωB97M-V": 0.76, "spins_relaxed": ["doublet", "quartet"], "electronic_energies_of_other_low_spins_over_this_one_eV": {"quartet": {"ωB97M-V": 0.29, "PBE0-D3(BJ)": 0.17, "r²SCAN-D4": 0.09, "B2GP-PLYP-D3(BJ)": 0.29}}, "starts_relaxed": {"by the learned potential": 26, "by DFT": 17}, "in_ωB97X-D3(BJ)": {"parts": [{"part": "Ru", "count": 1, "Hirshfeld_charge_e": 0.79, "Hirshfeld_spin": 0.6}, {"part": "F", "count": 1, "distances_Å": {"Ru–F": 1.766}, "Hirshfeld_charge_e": -0.11, "Hirshfeld_spin": 0.06}, {"part": "Cl", "count": 1, "distances_Å": {"Ru–Cl": 2.105}, "Hirshfeld_charge_e": 0.12, "Hirshfeld_spin": 0.12}, {"part": "Cl", "count": 2, "distances_Å": {"Ru–Cl": 2.117}, "Hirshfeld_charge_e": 0.1, "Hirshfeld_spin": 0.11}], "angles_degrees": {"Cl–Ru–Cl": [101, 105], "Cl–Ru–F": [110, 123]}, "zero_point_energy_eV": 0.177, "harmonic_wavenumbers_cm⁻¹": "81 103 129 133 160 482 494 496 774", "atoms_Å": "Ru 0.000 0.000 0.000; F -0.242 0.358 1.712; Cl -1.406 -1.072 -1.141; Cl 0.340 1.785 -1.085; Cl 1.833 -1.018 -0.288"}}, {"species": "RuFCl3⁻", "spin": "quartet", "⟨S²⟩_in_ωB97M-V": 3.76, "spins_relaxed": ["doublet", "quartet", "sextet"], "electronic_energies_of_other_low_spins_over_this_one_eV": {"sextet": {"ωB97M-V": 0.45, "PBE0-D3(BJ)": 0.39, "r²SCAN-D4": 0.41, "B2GP-PLYP-D3(BJ)": 0.4}}, "starts_relaxed": {"by the learned potential": 66, "by DFT": 28}, "in_ωB97X-D3(BJ)": {"parts": [{"part": "Ru", "count": 1, "Hirshfeld_charge_e": 0.41, "Hirshfeld_spin": 2.46}, {"part": "F", "count": 1, "distances_Å": {"Ru–F": 1.886}, "Hirshfeld_charge_e": -0.34, "Hirshfeld_spin": 0.15}, {"part": "Cl", "count": 1, "distances_Å": {"Ru–Cl": 2.269}, "Hirshfeld_charge_e": -0.35, "Hirshfeld_spin": 0.14}, {"part": "Cl", "count": 2, "distances_Å": {"Ru–Cl": 2.288}, "Hirshfeld_charge_e": -0.36, "Hirshfeld_spin": 0.13}], "angles_degrees": {"Cl–Ru–Cl": [91, 178], "Cl–Ru–F": [89, 180]}, "zero_point_energy_eV": 0.145, "harmonic_wavenumbers_cm⁻¹": "26 149 153 165 225 307 364 366 589", "atoms_Å": "Ru 0.000 0.000 0.000; F 0.846 0.897 1.428; Cl -1.005 -1.077 -1.726; Cl -0.202 2.007 -1.078; Cl 0.224 -1.963 1.154"}}], "notes_on_the_results": {"doubts": ["CCSD(T) is unsure, since its triples move it by 0.82 eV for e⁻ + RuFCl3 → RuCl3⁻ + F (and over 0.6 eV for 1 more threshold).", "The methods disagree on the spin of RuFCl3: the quintet is lower in PBE0-D3(BJ) and r²SCAN-D4, by up to 0.18 eV. The relaxed RuFCl3 is taken as the singlet in every method.", "In B2GP-PLYP-D3(BJ), RuFCl2 slid away from the electronic state that it started in.", "The quintet of RuFCl2⁺ lies too close to its triplet to be sure of its spin."]}, "run_times": ["search over shapes, conformers and spins, with the learned potential OrbMol-v2, 2 runs (4 to 5 atoms): 20 to 26 s each on 4 vCPUs (Intel Xeon).", "ωB97X-D3(BJ) relaxations of a neutral species, with its vibrations, and its single points in four functionals and with spin–orbit coupling, and its ions at that structure, its Hartree–Fock orbitals and its dipole in small fields, in PySCF, 5 runs (1 to 5 atoms): 14 to 2,297 s each on 4 vCPUs (AMD EPYC).", "CCSD(T) in a quadruple-zeta basis, in PySCF, 18 runs (4 to 5 atoms): 365 to 5,677 s each on 16 vCPUs (AMD EPYC, Intel Xeon).", "search over the ions' shapes, conformers and spins, with the learned potential OrbMol-v2, 3 runs (4 to 5 atoms): 21 to 28 s each on 4 vCPUs (AMD EPYC, Intel Xeon).", "ωB97X-D3(BJ) relaxations of a cation, with its vibrations, and its single points in four functionals and with spin–orbit coupling, in PySCF, 5 runs (1 to 5 atoms): 10 to 1,980 s each on 4 vCPUs (AMD EPYC).", "ωB97X-D3(BJ) relaxations of an anion, with its vibrations, and its single points in four functionals and with spin–orbit coupling, in PySCF, 5 runs (1 to 5 atoms): 13 to 2,193 s each on 4 vCPUs (AMD EPYC).", "CCSD(T) in a quadruple-zeta basis, in PySCF, 6 runs (1 atoms): 6 to 10 s each on 4 vCPUs (AMD EPYC)."]}